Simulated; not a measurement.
{"formula": "LuNi2Sn", "space_group": "Fm-3m", "property": "surface energy and work function", "of": {"face": "(1 0 0)", "terminations": ["2 Ni, with LuSn at 1.58 Å beneath it as cut", "LuSn, with 2 Ni at 1.59 Å beneath it as cut"]}, "method": {"name": "r²SCAN on a slab", "program": "dft", "known_error": "In our r²SCAN tests, work functions were 0.2 eV too low on average and up to 0.7 (37 faces of 16 crystals), and five elements' mean surface energies within 21% of measurement; compounds' are untested."}, "notes": ["The slab has no spin, so any moment that Ni would take up at the face is left out.", "The surface stress is rough: in our test on one face of a metal, it went from 0.8 to 1.9 N/m with the mesh and the thickness.", "The cut breaks 19.9 Lu–Ni (2.75 Å), 19.9 Ni–Sn (2.75 Å), 9.9 Lu–Sn (3.17 Å) and 9.9 Ni–Ni (3.17 Å) bonds per nm², for the two new faces together.", "The slab's two sides differ, so its energy and stress are their means, and any pair of numbers is in the order of the terminations.", "The slab is bare and stoichiometric. A learned potential (PET-OMat) chose its cut and starting positions, from which r²SCAN relaxed it, with its middle held. A reconstruction may have been missed, and no other thickness was tried.", "The values leave out spin–orbit coupling.", "The remaining notes are on the crystal's structure and ground state.", "A real form can lie above another if it is made at high pressure or temperature. DFT can also misrank two forms, as r²SCAN puts rutile above anatase, and hcp Co above bcc."], "caution": "The crystal's structure or ground state is in some doubt; see the notes after the results.", "structure": {"cell": {"a": 6.342}, "sites": [["Lu", "4a", 0, 0, 0], ["Ni", "8c", 0.25, 0.25, 0.25], ["Sn", "4b", 0.5, 0.5, 0.5]], "relaxed_in": "r²SCAN", "starting_structure": "a measured one from the Crystallography Open Database", "slab": {"atoms": 20, "thickness_A": 15.9, "surface_cell": {"a": 4.48, "b": 4.48, "gamma": 90.0}}}, "values": {"mean_surface_energy_J_per_m2": 1.65, "work_function_eV": [4.4, 3.47], "mean_tensile_surface_stress_averaged_over_directions_N_per_m": 1.4, "outer_atoms_move_out_from_slab_middle_A": [{"Ni": -0.24}, {"Lu": 0.05, "Sn": -0.04}]}, "ground_state": {"method": "r²SCAN", "program": "dft", "energy_above_hull_meV_per_atom": 40, "magnetic_order": "none"}, "notes_on_the_results": {"notes": ["Another cut of this face gives 1.66 J/m².", "The remaining notes are on the crystal's structure and ground state.", "The crystal lies 40 meV per atom above another structure of this formula, one from OQMD in space group P6_3/mmc."]}, "run_times": {"this_property": ["The learned potential PET-OMat, first guess at the structure, which DFT may not use (4 atoms): 11 s on 4 vCPUs (AMD EPYC).", "The learned potential PET-OMat, screening and relaxations of candidate slabs, 3 runs (at most 112 atoms): from 33 s (1 face) to 1.8 min (8 faces) on 16 vCPUs, summing to 3.0 min.", "r²SCAN relaxation in a fixed cell, 5 runs (cell with vacuum): from 15 s (16 atoms, 81 k-points, 5 steps) to 77 s (40 atoms, 45 k-points, 5 steps) on 16 vCPUs (AMD EPYC), summing to 3.3 min.", "r²SCAN single point, 7 runs: from 18 s (16 atoms, 169 k-points, cell with vacuum) to 89 s (40 atoms, 91 k-points, cell with vacuum) on 16 vCPUs, summing to 5.0 min.", "r²SCAN single point, 3 runs (4 atoms): from 51 s (3,042 k-points) to 58 s (3,393 k-points) on 4 vCPUs, summing to 2.8 min.", "Together these used 3.2 vCPU-hours.", "These runs were for 5 cuts of its faces together."]}}